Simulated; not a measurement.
{"property": "binding of a point defect to a dislocation", "host": "InP", "host_structure": "zinc-blende", "dislocation": "30° Shockley partial", "burgers_vector": "1/6⟨112⟩, 2.41 Å long", "line": "⟨110⟩", "glide_plane": "{111}", "core": "In core", "form": "glide set, with its core atoms paired along the line", "defect": "interstitial Be", "series": ["Interstitials at the 30° Shockley partial (In core) in InP, by defect", "Interstitial Be at the dislocations of InP, by dislocation"], "definition": "The defect's energy in the perfect crystal less that at its best place found at the core, each over the same cell without it, so that a positive value means attraction. The defect is defined by the atoms added and removed, and may take any shape. The main value has the Fermi level 65% of the way up each method's own gap, which is about as near to the middle as the clean cores stay neutral in HSE06, and on each side the charge that HSE06 makes stable there, among those found. The cores' own bands keep their filling.", "cell": "A periodic cell of 576 atoms, 16.7 Å long along the line, has two straight dislocations of opposite sign, joined by a ribbon of intrinsic stacking fault. Each lies 20 Å from the nearest other, and the cell was strained to cancel its mean stress, except along the line. The two cores are chemically unlike, and can carry opposite charges, which shifts each one's electrostatic potential. One dislocation takes the defect.", "method": "Plane-wave PAW DFT in our DFT code, at 0 K, with no vibrations or spin–orbit coupling. Every run has a cutoff of 330 eV (the middle of its fade, and below the program's default for many elements) and Gaussian smearing of 0.01 eV. r²SCAN relaxed the structures, at its own lattice. The values in HSE06 and a dielectric-dependent r²SCAN hybrid (10.3% exact exchange, which is 1/ε∞ in r²SCAN) are single points on those. Each supercell's energy follows our DFT code's search for lower electronic states, magnetic ones included. The reference is a perfect supercell of 576 atoms with the same length along the line. Forces are under 0.02 eV/Å, at the k-point (¼, ¼, ¼). Charged cells have Kumagai and Oba's correction, with r²SCAN's static permittivity (a mean of 12.7), and the two cells are aligned by the potential at the atoms farthest from the cores. A charge counts only where our own test finds its carriers bound to the defect, and not spread through the cell or along a core. A carrier that only a hybrid's own relaxation would trap is missed.", "search": "At the core the learned potential PET-MAD made 96 relaxations, from unlike hollows and other places and from random leaps. At each charge of the main search another learned potential relaxed 76 starts. In 184 more in all, the interstitial had changed places with a near atom. DFT relaxed 26 structures: the lowest of those, and at other charges its own lowest and some with a bond opened. The perfect crystal was searched likewise, with 6 in DFT.", "known_errors": "This kind of calculation missed its small check against measurements. In Si, r²SCAN binds neutral O 44% and neutral B 90% more strongly than measured, and neutral Au 53% more weakly, though measurements average over sites. A weaker check of sites, mostly against images of nitride alloys, passed with 9 of 10: in eight cases in GaN, AlN and diamond (four from one experiment) r²SCAN puts the solute on the observed side of the core, as its size alone would, and in GaN it picks the dislocation that gathers more Al, but not the one that gathers more Mg. Binding energies in other hosts, and the charge levels, are unchecked. In 15 repeats, a cell with 1.8 times the atoms changed r²SCAN's binding by 0.025 eV (3%) on average, and by up to 0.08 eV (20%) for a charged dopant in GaAs. In 5, a longer line changed it by 0.016 eV (1%) on average. In 29 random cases, two searches from different seeds, one twice as wide and neither with exchanges of atoms, gave main values within 0.05 eV in 25. For a vacancy and an interstitial in SiC they differed by 0.6 and 0.7 eV (19 and 66%). In 6 cases the energy at some charge differed by over 0.1 eV, so the other charges and the levels are less sure. On 67 bindings in 14 semiconductors, r²SCAN in VASP differed by 0.024 eV (2%) on average, and at most by 0.18 eV (43%), for Cu in InP. That leaves out five in which VASP ended in another spin state, and those in which it gave no value. In 58 tests of r²SCAN, PBEsol and RPBE on small cells, these settings gave forces within 0.5% of those at 600 eV with the default cores.", "doubts": ["A charged defect's binding here includes the electrostatic potential of a charged line, which depends on the distance to the other core, and in a real crystal on its screening.", "Some of these results are doubtful; see the notes after them."], "charge": {"at_the_core": 2, "in_the_perfect_crystal": 2}, "binding_energy_eV": {"r²SCAN": 1.11, "HSE06": 1.07, "dielectric-dependent r²SCAN hybrid": 1.05}, "agreement": "All find attraction. They span 0.06 eV, or 6% of their mean size.", "by_charge": {"+3": {"r²SCAN at the core": "3 P + 1 In at 2.15–2.55 Å, 1.0 μB, but not stable while the clean core is neutral, so the core itself may hold these carriers", "r²SCAN in the perfect crystal": "not calculated"}, "+2": {"r²SCAN at the core": "3 P at 2.14–2.16 Å, 0.0 μB", "r²SCAN in the perfect crystal": "3 P at 2.22 Å, 0.0 μB", "binding_eV": {"r²SCAN": 1.11, "HSE06": 1.07}}, "+1": {"r²SCAN at the core": "3 P + 1 In at 2.17–2.56 Å, 1.0 μB", "r²SCAN in the perfect crystal": "3 P at 2.25 Å, 1.0 μB, and metastable, as freeing carriers to a band gains 0.12 eV"}, "0": {"r²SCAN at the core": "3 P + 1 In at 2.18–2.50 Å, 0.0 μB", "r²SCAN in the perfect crystal": "leaves electrons in a band"}, "−2": {"r²SCAN at the core": "leaves electrons in a band", "r²SCAN in the perfect crystal": "not calculated"}}, "charge_levels": {"about": "Transitions between the charges that count, in eV above the perfect crystal's valence edge, so with no shallow, hydrogen-like ones. HSE06 has only the charges that r²SCAN makes stable in or near its gap, at the core or in the crystal. The core's are given only within the window in which the clean core stays neutral, as judged by the clean array's bands and by opening a bond to trap two carriers.", "r²SCAN": {"crystal's_gap": 1.03, "in_the_perfect_crystal": "none found", "window": [0.56, 1.01], "at_the_core": {"+2/0": 0.82}, "binding_eV_with_the_Fermi_level_at_the_window's_ends": [1.11, 1.49]}, "HSE06": {"crystal's_gap": 1.36, "in_the_perfect_crystal": "none found", "window": [0.83, 1.33], "at_the_core": {"+2/0": 1.06}, "binding_eV_with_the_Fermi_level_at_the_window's_ends": [1.07, 1.6]}}, "by_place": {"about": "r²SCAN's binding at each unlike place that it relaxed, with the charge +2 there and in the perfect crystal.", "columns": ["x from the core's middle (Å)", "y", "the clean site's volume (% over the crystal's)", "nearest atoms", "binding (eV)"], "rows": [[0.1, 0.9, 2.4, "3 P at 2.14–2.16 Å", 1.11], [0.2, 0.8, 2.7, "3 P + 1 In at 2.18–2.45 Å", 1.05], [-1.2, 4.1, -0.4, "4 P at 2.18–2.28 Å", 0.83], [-1.7, 2.0, 1.2, "3 P at 2.15–2.29 Å", 0.66], [0.2, 0.9, 2.7, "3 P at 2.12–2.23 Å", 0.64], [-4.2, -1.4, 0.0, "3 P at 2.14–2.23 Å", 0.56], [-4.1, -1.4, 2.0, "3 P at 2.19–2.26 Å", 0.4], [-2.2, -2.6, 3.9, "3 P at 2.14–2.18 Å", 0.3]]}, "structures_in_r²SCAN": {"about": "Of the main states. Atoms are given in Å from the guest, with z along the line, and at the core y normal to {111}. The crystal's nearest neighbours are 2.56 Å apart. An interstitial's clean site is the six nearest atoms of the clean cell. A Löwdin charge depends on its basis, and suits only a comparison of the two places.", "clean_core": {"period_ang": 8.35, "in_8.35_ang_of_line": {"rings_of_3_4_5_or_7_atoms": {"5": 3}, "atoms_without_their_four_usual_neighbours": {"In bonded to 1 In and 3 P": 2}}, "shortest_and_longest_bonds_ang": {"In–P": [2.51, 2.65], "In–In": [2.8, 2.8]}, "least_and_greatest_bond_angle_deg": [89, 128]}, "at_the_core": {"ang_from_the_core's_middle": 0.9, "side": "the extra half-plane's (compressed)", "clean_site's_Voronoi_volume_percent_over_the_crystal's": 2.4, "electron's_potential_energy_at_the_clean_site_over_the_far_atoms'_eV": 0.37, "nearest_atoms": "3 P at 2.14–2.16 Å", "host_atoms_that_moved_over_0.3_bonds": 2, "Lowdin_charge_e": 1.36, "moment_added_to_the_cell_muB": 0.0, "charge_correction_eV": 0.23, "atoms": ["Be 0.00 0.00 0.00", "P 0.03 2.13 0.04", "P -1.86 -1.01 0.40", "P 1.85 -1.03 -0.41", "In -3.29 -0.26 -1.63", "In 3.30 -0.27 1.62", "In -1.17 3.19 -1.94", "In 2.36 3.15 -0.14", "In -1.20 3.19 2.02", "In -1.83 -3.58 0.75", "In 1.84 -3.60 -0.81", "In -3.42 -0.26 2.30", "In 3.43 -0.27 -2.31", "In -0.08 -0.07 4.17", "In 0.09 -0.07 -4.17", "P -2.14 -1.14 -3.75", "P 2.15 -1.16 3.74", "P -3.53 2.28 -1.85"]}, "in_the_perfect_crystal": {"nearest_atoms": "3 P at 2.22 Å", "host_atoms_that_moved_over_0.3_bonds": 0, "Lowdin_charge_e": 1.46, "moment_added_to_the_cell_muB": 0.0, "charge_correction_eV": 0.22, "atoms": ["Be 0.00 0.00 0.00", "P 1.92 0.99 -0.51", "P -0.30 -2.14 -0.51", "P -1.41 0.99 1.40", "In 2.28 -1.61 -0.56", "In 0.98 2.07 1.70", "In -1.63 -1.61 1.70", "P -1.55 1.10 -2.69", "In 0.85 1.96 -2.70", "In -1.56 -1.46 -2.70", "In -2.77 1.96 -0.62", "P -0.30 -2.37 3.69", "P 2.13 1.07 3.69", "P 3.35 -2.37 1.59", "In 2.11 -1.49 3.65"]}}, "notes_on_the_results": {"doubts": ["Atoms over two bonds from the defect moved by up to 3.5 Å, so the core has shifted or been rebuilt, and the value holds for one defect in each 17 Å of line."]}, "run_times": ["r²SCAN relaxation of the host alone in the dipole's cell, with a search for lower electronic states, in our DFT code (576 atoms): 53 s on one H100.", "a search of a defect's sites and shapes, with the learned potential PET-MAD, 2 runs (576 atoms): 192 to 547 s each on 16 vCPUs (AMD EPYC, Intel Xeon).", "r²SCAN relaxation of the defect in the dipole's cell, with a search for lower electronic states, in our DFT code, 26 runs (577 atoms): 50 to 234 s each on one H100.", "relaxations with a learned potential, and not DFT, 13 runs (577 atoms): 6 to 21 s each on one shared H100.", "r²SCAN relaxation of the host after the guest has left, in the dipole's cell, with a search for lower electronic states, in our DFT code, 8 runs (576 atoms): 53 to 80 s each on one H100.", "HSE06 single point of the defect in the dipole's cell, with a search for lower electronic states, in our DFT code, 3 runs (577 atoms): 126 to 137 s each on one H100.", "HSE06 single point of the host alone in the dipole's cell, with a search for lower electronic states, in our DFT code (576 atoms): 116 s on one H100.", "r²SCAN relaxation of carriers that the clean core traps, in the dipole's cell, with a search for lower electronic states, in our DFT code, 2 runs (576 atoms): 49 to 128 s each on one H200.", "HSE06 single point of carriers that the clean core traps, in the dipole's cell, with a search for lower electronic states, in our DFT code (576 atoms): 108 s on one H200.", "dielectric-dependent r²SCAN hybrid single point of the defect in the dipole's cell, with a search for lower electronic states, in our DFT code (577 atoms): 161 s on one H100.", "dielectric-dependent r²SCAN hybrid single point of the host alone in the dipole's cell, with a search for lower electronic states, in our DFT code (576 atoms): 146 s on one H200.", "r²SCAN relaxation of the host alone in the perfect supercell, with a search for lower electronic states, in our DFT code (576 atoms): 46 s on one H100.", "r²SCAN relaxation of the defect in the perfect supercell, with a search for lower electronic states, in our DFT code, 6 runs (577 atoms): 51 to 409 s each on one H100.", "HSE06 single point of the defect in the perfect supercell, with a search for lower electronic states, in our DFT code, 2 runs (577 atoms): 123 to 148 s each on one H100.", "HSE06 single point of the host alone in the perfect supercell, with a search for lower electronic states, in our DFT code (576 atoms): 111 s on one H200.", "dielectric-dependent r²SCAN hybrid single point of the defect in the perfect supercell, with a search for lower electronic states, in our DFT code (577 atoms): 166 s on one H100.", "dielectric-dependent r²SCAN hybrid single point of the host alone in the perfect supercell, with a search for lower electronic states, in our DFT code (576 atoms): 148 s on one H200."]}